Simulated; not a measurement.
{"formula": "(NH4)6Sb4(SO4)3F12", "space_group": "P3", "property": "the electronic and static permittivities, Born charges and optical vibrations at Γ", "method": {"name": "the dielectric response, starting from the crystal as relaxed in LDA", "program": "our DFT code", "run_in": "LDA", "as_run": ["Our DFT code calculated the response to a field and the vibrations at Γ by perturbation theory in LDA, for the relaxed crystal."], "by_quantity": ["birefringence: LDA, of the electrons alone, at long wavelengths; in size", "refractive index: LDA, of the electrons alone, at long wavelengths"], "in_general": "Perturbation theory gives the electronic permittivity and, except in most magnets, the Born charges. Where it can't take the ground state's functional, another stands in. Harmonic vibrations give the ions' part. Against measurements, r²SCAN's electronic permittivity was typically 5% off (HSE06's 2%), at worst 31% high or 66% low, and the top frequency 3%. Across 120 crystals, r²SCAN's static permittivity was typically 4% off below 20, and 21% above. Our DFT code gives the electrons' response and force constants. A repeat uses VASP. Our own scripts take slopes where runs give only forces or Berry phases, impose symmetry and sum rules, find the modes, and apply Gonze and Lee's formulas."}, "notes": ["Our DFT code calculated the response to a field and the vibrations at Γ by perturbation theory in LDA, for the relaxed crystal."], "structure": {"cell": {"a": 16.628, "c": 7.299}, "sites": [["N", "3d", 0.0188, 0.2728, 0], ["N", "3d", 0.0564, 0.4748, 0.7152], ["N", "3d", 0.1193, 0.7386, 0.4846], ["N", "3d", 0.2681, 0.232, 0.8067], ["N", "3d", 0.3901, 0.1175, 0.3886], ["N", "3d", 0.4552, 0.3963, 0.1695], ["H", "3d", 0.0114, 0.5655, 0.184], ["H", "3d", -0.0065, 0.2237, 0.1048], ["H", "3d", 0.026, 0.7934, 0.782], ["H", "3d", 0.0577, 0.2571, 0.9083], ["H", "3d", 0.0507, 0.4719, 0.5713], ["H", "3d", 0.0715, 0.6695, 0.5108], ["H", "3d", 0.07, 0.5391, 0.7661], ["H", "3d", 0.0607, 0.3399, 0.0515], ["H", "3d", 0.1098, 0.4625, 0.7515], ["H", "3d", 0.083, 0.775, 0.48], ["H", "3d", 0.1501, 0.7463, 0.3569], ["H", "3d", 0.1693, 0.7656, 0.5881], ["H", "3d", 0.2595, 0.1688, 0.7599], ["H", "3d", 0.2819, 0.2393, 0.9476], ["H", "3d", 0.3066, 0.0361, 0.9274], ["H", "3d", 0.3232, 0.2854, 0.7339], ["H", "3d", 0.3301, 0.114, 0.3369], ["H", "3d", 0.3931, 0.0585, 0.3498], ["H", "3d", 0.397, 0.3308, 0.1902], ["H", "3d", 0.3892, 0.1208, 0.5307], ["H", "3d", 0.4489, 0.1754, 0.3389], ["H", "3d", 0.4285, 0.0062, 0.7674], ["H", "3d", 0.5067, 0.4098, 0.266], ["H", "3d", 0.4813, 0.4007, 0.0379], ["Sb", "1a", 0, 0, 0.0132], ["Sb", "1b", "1/3", "2/3", 0.4979], ["Sb", "1c", "2/3", "1/3", 0.4155], ["Sb", "3d", 0.0192, 0.1521, 0.5327], ["Sb", "3d", 0.2167, 0.7155, 0.9779], ["Sb", "3d", 0.5095, 0.2078, 0.9145], ["S", "3d", 0.1271, 0.5087, 0.2507], ["S", "3d", 0.1965, 0.1691, 0.2613], ["S", "3d", 0.5025, 0.3659, 0.6249], ["O", "3d", 0.0081, 0.8204, 0.4538], ["O", "3d", 0.0353, 0.8843, 0.1483], ["O", "3d", 0.0409, 0.4468, 0.3485], ["O", "3d", 0.1271, 0.4697, 0.0671], ["O", "3d", 0.1323, 0.6004, 0.2261], ["O", "3d", 0.2073, 0.0847, 0.267], ["O", "3d", 0.2094, 0.521, 0.3528], ["O", "3d", 0.2812, 0.2479, 0.1902], ["O", "3d", 0.4155, 0.3636, 0.581], ["O", "3d", 0.4876, 0.2698, 0.6333], ["O", "3d", 0.5365, 0.4103, 0.8081], ["O", "3d", 0.574, 0.4178, 0.4835], ["F", "3d", 0.0637, 0.2683, 0.4039], ["F", "3d", 0.0923, 0.6403, 0.8678], ["F", "3d", 0.1058, 0.0373, 0.84], ["F", "3d", 0.1061, 0.233, 0.7308], ["F", "3d", 0.1572, 0.7696, 0.1178], ["F", "3d", 0.1938, 0.429, 0.7802], ["F", "3d", 0.2309, 0.6447, 0.6708], ["F", "3d", 0.2513, 0.0714, 0.6484], ["F", "3d", 0.4028, 0.214, 1.0081], ["F", "3d", 0.4138, 0.1031, 0.7677], ["F", "3d", 0.4737, 0.1049, 0.0856], ["F", "3d", 0.5592, 0.2782, 0.2438]], "relaxed_in": "LDA", "starting_structure": "one from the Crystallography Open Database (Waskowska and Lis, Acta Crystallographica C (39,1983-), 1988), to which we added H by geometry, and in which we moved one misplaced Sb site"}, "values": {"electronic_permittivity": 2.79, "static_permittivity": 9.0, "refractive_index": 1.671, "birefringence": 0.022, "lowest_optical_vibration_at_Γ_in_cm⁻¹": 29, "highest_vibration_at_Γ_without_the_longitudinal_shift_in_cm⁻¹": 3301, "highest_vibration_at_Γ_with_the_longitudinal_shift_in_cm⁻¹": 3301}, "notes_on_the_results": {"notes": ["Electronic permittivity ε∞, with the ions held: 2.77 in the plane of a and b and 2.84 along c, with a mean of 2.79. Well below the gap and above the vibrations, the mean gives a refractive index of 1.671, and the birefringence is 0.022, with the higher index for a field along c.", "Born charges in e, as means over directions, with their range over an element's sites: N −0.85 to −0.76, H +0.48 to +0.65, Sb +3.61 to +3.88, S +3.63 to +3.70, O −1.74 to −1.60, F −1.32 to −1.03.", "Static permittivity, with the ions free and the cell held: 8.73 in the plane of a and b and 9.58 along c, with a mean of 9.01. Of the 6.22 that the ions add to the mean, 0.26 comes from the vibration at 116 cm⁻¹ (kinetic energy 42% O, 25% F and 10% N). The lowest vibration that adds 0.1 or more is at 53 cm⁻¹ (46% Sb, 26% F and 18% O), and adds 0.10. The polar vibrations' mean frequency, weighted by what each adds and taken over inverse squares, is 122 cm⁻¹. That leaves out those under 37 cm⁻¹, which together add only 0.08.", "Optical vibrations at Γ, without the longitudinal shift, run from 29 to 3301 cm⁻¹, and number 546. The lowest one's kinetic energy is 36% Sb, 28% F and 24% O, and the highest one's 92% H. With the field that a long polar wave brings, the highest frequency in any direction is 3301 cm⁻¹."]}, "run_times": {"this_calculation": ["Our DFT code, LDA DFPT Γ-point phonons, permittivity and Born charges with their ground state (183 atoms, 6 k-points, further k-points of its own for the field's response): 89 min on 16 vCPUs (Intel Xeon)."]}}